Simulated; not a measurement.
{"formula": "Ca2In3Sn", "space_group": "Pmm2", "property": "Mössbauer parameters", "of": {"nucleus": "119Sn"}, "method": {"name": "r²SCAN", "program": "dft", "known_error": "In our tests its isomer shifts missed 27 measured ones by 0.12 mm/s on average, and its splittings were typically a quarter off, and too large for tin(II)."}, "notes": ["The parameters are for atoms at rest. The splitting has the sign of eQVzz, for the excited nucleus's tabulated quadrupole moment Q of −132 mb (Stone, IAEA, INDC(NDS)-0833, 2021).", "The isomer shift is against CaSnO₃ or SnO₂, from the density at the nucleus by a straight line that is fitted to measured shifts. How well it ranks similar crystals hasn't been tested.", "Spin–orbit coupling is left out, which can move the gradients at and beside In and Sn. In our tests it moved some heavy elements' by next to nothing, and Bi's in Bi₂Se₃ by over half."], "values": {"sites": {"Sn": {"isomer_shift_mm_per_s": 2.15, "quadrupole_splitting_mm_per_s": -0.43, "Vzz_1e21_V_per_m2": 5.15, "asymmetry": 0.13, "Vzz_axis": "along a"}}}, "structure": {"cell": {"a": 3.581, "b": 5.114, "c": 8.814}, "sites": [["Ca", "1a", 0, 0, 0], ["Ca", "1b", 0, 0.5, 0.4912], ["In", "1c", 0.5, 0, 0.3331], ["In", "1c", 0.5, 0, 0.6656], ["In", "1d", 0.5, 0.5, 0.8243], ["Sn", "1d", 0.5, 0.5, 0.1595]], "relaxed_in": "r²SCAN", "starting_structure": "a calculated one from the Alexandria database"}, "ground_state": {"method": "r²SCAN", "program": "dft", "energy_above_hull_meV_per_atom": 118, "magnetic_order": "none"}, "notes_on_the_results": {"notes": ["By Löwdin's projections, Sn's valence shell holds 1.39 s and 2.80 p electrons, of which the p orbital along the axis of Vzz holds 0.92 electrons, and the two across it 0.94 each on average. These counts move charge from anions to cations, so they compare only between sites with like neighbours, and to about 0.03 electron. So small an imbalance says little about the gradient. In a few test crystals an s electron was worth about +3.6 mm/s of shift, and a p electron −0.4."]}, "run_times": {"this_property": ["r²SCAN single point with electric field gradients (6 atoms, 2,464 k-points): 30 s on 16 vCPUs (Intel Xeon).", "r²SCAN single point with electric field gradients (6 atoms, 1,170 k-points): 66 s on 4 vCPUs (AMD EPYC).", "r²SCAN single point (6 atoms, 560 k-points): 37 s on 4 vCPUs (AMD EPYC).", "Together these used 15 vCPU-minutes."]}}